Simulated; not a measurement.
{"property": "how strain changes a hop's barrier", "host": "fcc Ir", "formula": "Ir", "defect": "Ru on a site of Ir paired with a vacancy of Ir", "symbol": "Ru_Ir–v_Ir", "method": "Plane-wave PAW DFT, in a supercell of 108 sites with 4×4×4 k-points, Methfessel–Paxton smearing of 0.2 eV and the defect's own symmetry, at 0 K and without vibrations, dispersion or spin–orbit coupling. The starts are the lowest form and the highest saddle of the lowest path for long-range travel that a search with elastic bands had found in r²SCAN, without strain and with an older build. That path keeps the vacancy within 3.9 Å of the guest. PBEsol relaxed the atoms to 0.005 eV/Å without strain, and to 0.01 at each strain of the series. The saddle, to twice those forces, came from a minimum-mode search on 2×2×2 k-points that tested its curvature and order once but not its ends, and was mostly followed by relaxations across that mode and our own Newton steps along it. r²SCAN and RPBE each moved the atoms again, without strain. Each method has its own lattice and elastic constants, and its cutoff's middle is 390 eV in PBEsol, 570 eV in r²SCAN and 390 eV in RPBE. Each relaxed cell was searched for lower electronic states of that symmetry. A strained one starts from the unstrained structure and magnetic order, so another form may come lower under strain. Dipoles come from the stress less the perfect supercell's, averaged over the defect's own symmetry.", "known_error": "This kind missed its check against measurements. The main methods missed five measured migration volumes, all small and four of them in metals, by 93% of their mean size on average, and one in its sign. PBEsol came within 15% on average of ten activation volumes of diffusion in Cu, Ag, Au and Al, but those are mostly the vacancy's formation. Five interstitials' anisotropies at rest in bcc metals came within 4% on average, though four were measured only as one range. No compound or saddle's anisotropy was checked. The k-mesh suits the barrier and the migration volume, in which its error mostly cancels, but is coarse for each state's own relaxation volume and dipole. ", "definitions": "Strain and stress are positive in tension. The conventional cell's a lies along x and its b in the plane of x and y, and tensors are listed as xx, yy, zz, yz, xz and xy. The elastic dipole is minus the formation energy's slope in the strain, with the atoms' chemical potentials fixed. The relaxation volume is that energy's slope in the pressure, where 1 Å³ is 6.24 meV/GPa. It's the crystal's change of volume at a fixed number of sites. An atom's listed neighbours are only its nearest, and may leave out bonds that are over about a tenth longer. So these volumes and the series leave out the new site that a vacancy's atom may take elsewhere, which its formation volume and enthalpy would include. The barrier is the saddle's energy over the lowest form's, which needn't lie beside it, and leaves out the defect's formation. The migration dipole is the saddle's less the mean over the lowest form's orientations, and a positive migration volume means that pressure raises the barrier. Under biaxial strain the crystal is a film on the named plane with a free face, and under uniaxial stress a bar along the named direction with free sides, both by linear elasticity. Slopes are for the printed orientation under each equivalent plane or direction. The series takes at each sign the one that lowers the energy most, as if the defect could turn, and does so for the form and the saddle separately, so it gives the easiest copy of this hop, which needn't be enough for long-range travel. The barrier's slopes hold only while a strain splits the lowest form's orientations by less than kT.", "notes": ["Another saddle on the path lay within 0.15 eV of this one, and could become the highest under strain.", "Another form lay within 0.15 eV of the lowest, and could fall below it under strain."], "host_crystal": {"space_group": "Fm-3m", "a_b_c_Å": {"PBEsol": [3.83, 3.83, 3.83], "r²SCAN": [3.845, 3.845, 3.845], "RPBE": [3.886, 3.886, 3.886]}, "volume_per_atom_Å3": {"PBEsol": 14.05, "r²SCAN": 14.21, "RPBE": 14.67}, "bulk_modulus_GPa": {"PBEsol": 387, "r²SCAN": 378, "RPBE": 332}, "elastic_constants_in_PBEsol_GPa": {"C11": 649, "C12": 257, "C44": 286}}, "lowest_form": {"structure_in_PBEsol": {"point_group_within_0.04_Å": "4mm", "in_words": "One Ru has 12 Ir at 2.68 to 2.72 Å, and lies on a site of Ir, which in the perfect crystal has 12 neighbours at a mean 2.71 Å. A site of Ir, which in the perfect crystal has 12 neighbours at a mean 2.71 Å, is empty, with 12 Ir at 2.67 Å from its middle.", "nearest_atoms_Å": ["Ru 1.90 0.00 0.00", "Ir 0.00 1.88 0.00", "Ir 0.00 0.00 1.88", "Ir -3.79 1.89 0.00", "Ir -3.79 0.00 1.89", "Ir -1.90 1.89 1.89", "Ir 0.00 -1.88 0.00", "Ir 0.00 0.00 -1.88", "Ir -3.79 -1.89 0.00", "Ir -1.90 -1.89 1.89", "Ir -3.79 0.00 -1.89", "Ir -1.90 1.89 -1.89", "Ir -1.90 -1.89 -1.89", "Ir 1.92 1.91 1.91", "Ir 1.92 -1.91 1.91", "Ir 1.92 1.91 -1.91", "Ir 1.92 -1.91 -1.91", "Ir 3.84 1.91 0.00", "Ir 3.84 0.00 1.91", "Ir 3.84 -1.91 0.00"]}, "Bader_charges_and_volumes_in_PBEsol": "Ru +0.33 e and 12.5 Å³", "elastic_dipole_eV": {"PBEsol": [-14.6, -14.7, -14.7, 0.0, 0.0, 0.0], "r²SCAN": [-14.4, -14.5, -14.5, 0.0, 0.0, 0.0], "RPBE": [-12.8, -13.0, -13.0, 0.0, 0.0, 0.0]}, "relaxation_volume_Å3": {"PBEsol": -6.1, "r²SCAN": -6.1, "RPBE": -6.2}}, "saddle": {"structure_in_PBEsol": {"point_group_within_0.04_Å": "mmm", "in_words": "One Ru lies between the sites, with 4 Ir at 2.46 Å. A site of Ir, which in the perfect crystal has 12 neighbours at a mean 2.71 Å, is empty, with 11 Ir at 2.60 to 2.81 Å from its middle. A second has the same distances.", "nearest_atoms_Å": ["Ru 0.00 0.00 0.00", "Ir 0.99 -0.99 2.03", "Ir -0.99 0.99 2.03", "Ir 0.99 -0.99 -2.03", "Ir -0.99 0.99 -2.03", "Ir -2.77 0.90 0.00", "Ir -0.90 2.77 0.00", "Ir 2.77 -0.90 0.00", "Ir 0.90 -2.77 0.00", "Ir 2.85 2.85 0.00", "Ir -2.85 -2.85 0.00", "Ir -2.86 -0.97 1.90", "Ir 0.97 2.86 1.90", "Ir 2.86 0.97 1.90", "Ir -0.97 -2.86 1.90", "Ir -2.86 -0.97 -1.90", "Ir 0.97 2.86 -1.90", "Ir 2.86 0.97 -1.90", "Ir -0.97 -2.86 -1.90"]}, "change_in_the_cell's_moment_μB": {"PBEsol": 0.0, "r²SCAN": 2.1, "RPBE": 1.1}, "guest's_moment_μB": {"PBEsol": 0.0, "r²SCAN": 1.7, "RPBE": 0.9}, "Bader_charges_and_volumes_in_PBEsol": "Ru +0.38 e and 15.0 Å³", "elastic_dipole_eV": {"PBEsol": [-11.9, -11.9, 4.1, 0.0, 0.0, 2.1], "r²SCAN": [-10.1, -10.1, 6.5, 0.0, 0.0, 1.3], "RPBE": [-9.9, -9.9, 5.0, 0.0, 0.0, 1.8]}, "relaxation_volume_Å3": {"PBEsol": -2.7, "r²SCAN": -1.9, "RPBE": -2.4}}, "hop": {"largest_moves_between_its_ends": "Ru by (1.9, 1.9, 0.0) Å", "barrier_eV": {"PBEsol": 2.95, "r²SCAN": 2.71, "RPBE": 2.66}, "migration_dipole_eV": {"PBEsol": [2.7, 2.7, 18.7, 0.0, 0.0, 2.1], "r²SCAN": [4.4, 4.4, 21.0, 0.0, 0.0, 1.3], "RPBE": [3.0, 3.0, 18.0, 0.0, 0.0, 1.8]}, "migration_volume_Å3": {"PBEsol": 3.3, "r²SCAN": 4.2, "RPBE": 3.9}, "slopes_of_the_barrier": {"meV_per_%_of_biaxial_strain": {"(1 1 1), (1 1 -1)": {"PBEsol": -99, "r²SCAN": -134, "RPBE": -102}, "(1 -1 -1), (1 -1 1)": {"PBEsol": -142, "r²SCAN": -161, "RPBE": -137}}, "meV_per_%_of_strain_under_uniaxial_stress": {"[1 0 0], [0 1 0]": {"PBEsol": 33, "r²SCAN": 27, "RPBE": 28}, "[0 0 1]": {"PBEsol": -172, "r²SCAN": -186, "RPBE": -163}}}, "classical_rates_with_an_assumed_prefactor_of_1e13_per_s": {"at_400_°C": {"log10_of_hops_per_s": {"PBEsol": -9.1, "r²SCAN": -7.3, "RPBE": -6.9}, "factor_at_1_GPa_of_pressure": {"PBEsol": 0.7, "r²SCAN": 0.64, "RPBE": 0.66}, "range_of_the_methods_in_decades": 2.2}}}, "agreement_of_the_methods": "Each of the defect's volumes and slopes has 3 methods. Of the 7 that aren't close to zero, they agree on every sign, and their range is a median 18% of the largest size.", "series_in_PBEsol": {"hydrostatic_pressure": {"volume_change_%": [-1.5, 0.0, 1.5], "pressure_GPa": [6.04, 0.0, -5.57], "lowest_form": {"mean_distance_from_Ru_to_its_12_nearest_Ir_Å": [2.683, 2.696, 2.71], "mean_distance_from_an_empty_site_of_Ir_to_its_neighbours_Å": [2.653, 2.67, 2.686]}, "saddle": {"mean_distance_from_Ru_to_its_4_nearest_Ir_Å": [2.448, 2.462, 2.475], "mean_distance_from_an_empty_site_of_Ir_to_its_neighbours_less_any_that_has_left_its_site_Å": [2.7, 2.716, 2.732]}, "barrier_eV": [3.074, 2.952, 2.832]}, "biaxial_strain_on_(1 1 1)_unless_another_is_named": {"strain_%": [-2.0, -1.0, 0.0, 1.0, 2.0], "stress_GPa": [-19.63, -9.21, 0.0, 8.11, 15.22], "volume_change_per_unit_strain": 1.49, "lowest_form": {"mean_distance_from_Ru_to_its_12_nearest_Ir_Å": [2.669, 2.683, 2.696, 2.71, 2.723], "mean_distance_from_an_empty_site_of_Ir_to_its_neighbours_Å": [2.637, 2.654, 2.67, 2.687, 2.705]}, "saddle": {"plane": ["(1 1 1)", "(1 1 1)", null, "(1 -1 -1)", "(1 -1 -1)"], "mean_distance_from_Ru_to_its_4_nearest_Ir_Å": [2.432, 2.446, 2.462, 2.472, 2.484], "mean_distance_from_an_empty_site_of_Ir_to_its_neighbours_less_any_that_has_left_its_site_Å": [2.683, 2.699, 2.716, 2.731, 2.746]}, "barrier_eV": [3.088, 3.036, 2.952, 2.804, 2.642]}, "uniaxial_stress_along_[1 0 0]_unless_another_is_named": {"strain_%": [-1.0, 0.0, 1.0], "stress_GPa": [-5.1, 0.0, 4.96], "volume_change_per_unit_strain": 0.43, "lowest_form": {"direction": ["[0 1 0]", null, "[1 0 0]"], "mean_distance_from_Ru_to_its_12_nearest_Ir_Å": [2.693, 2.696, 2.7], "mean_distance_from_an_empty_site_of_Ir_to_its_neighbours_Å": [2.665, 2.67, 2.675]}, "saddle": {"direction": ["[1 0 0]", null, "[0 0 1]"], "mean_distance_from_Ru_to_its_4_nearest_Ir_Å": [2.462, 2.462, 2.473], "mean_distance_from_an_empty_site_of_Ir_to_its_neighbours_less_any_that_has_left_its_site_Å": [2.711, 2.716, 2.721]}, "barrier_eV": [2.909, 2.952, 2.78]}}, "run_times": ["PBEsol relaxation and search for lower states of the perfect supercell, in the DFT code (108 atoms): 64 s on 32 vCPUs (AMD EPYC).", "PBEsol relaxation and search for lower states, in the DFT code (107 atoms): 1,824 s on 32 vCPUs (Intel Xeon).", "PBEsol relaxations and searches for lower states under strain of the perfect supercell, in the DFT code, 6 runs (108 atoms): 132 to 537 s each on 32 vCPUs (AMD EPYC).", "PBEsol relaxations and searches for lower states under strain, in the DFT code, 3 runs (107 atoms): 1,349 to 5,961 s each on 32 vCPUs (Intel Xeon).", "PBEsol saddle search, in the DFT code (107 atoms): 565 s on 32 vCPUs (Intel Xeon).", "PBEsol saddle search and search for lower states, in the DFT code (107 atoms): 322 s on 32 vCPUs (AMD EPYC).", "PBEsol saddle searches and searches for lower states under strain, in the DFT code, 3 runs (107 atoms): 691 to 1,903 s each on 32 vCPUs (AMD EPYC, Intel Xeon).", "r²SCAN relaxation and search for lower states of the perfect supercell, in the DFT code (108 atoms): 136 s on 32 vCPUs (AMD EPYC).", "r²SCAN relaxation and search for lower states, in the DFT code (107 atoms): 1,553 s on 32 vCPUs (AMD EPYC).", "r²SCAN saddle search and search for lower states, in the DFT code (107 atoms): 1,238 s on 32 vCPUs (AMD EPYC).", "RPBE relaxation and search for lower states of the perfect supercell, in the DFT code (108 atoms): 66 s on 32 vCPUs (AMD EPYC).", "RPBE relaxation and search for lower states, in the DFT code (107 atoms): 413 s on 32 vCPUs (AMD EPYC).", "RPBE saddle search and search for lower states, in the DFT code (107 atoms): 695 s on 32 vCPUs (Intel Xeon)."]}